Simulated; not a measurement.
{"formula": "Cs2SnBr5Cl", "space_group": "I4mm", "property": "electric field gradients and quadrupole couplings", "method": {"name": "r²SCAN+rVV10", "program": "dft", "known_error": "In our tests on 74 crystals, 83 quadrupole couplings of various elements lay typically 10% from the measured ones, and within 25% four times in five, though small ones can be far off."}, "notes": ["The gradients are for atoms at rest. Vzz is the tensor's principal value of largest size. A coupling is the size of eQVzz/h, for the isotope's tabulated quadrupole moment Q (Stone, IAEA, INDC(NDS)-0833, 2021). A site's number counts its element's sites in the structure's order.", "Spin–orbit coupling is left out, which can move the gradients at and beside Sn. In our tests it moved some heavy elements' by next to nothing, and Bi's in Bi₂Se₃ by over half.", "The remaining notes are on the crystal's structure and ground state.", "The gap of a halide in r²SCAN+rVV10 is typically 25 to 35% too narrow, by our tests."], "structure": {"cell": {"a": 7.563, "c": 10.735}, "sites": [["Cs", "4b", 0, 0.5, 0], ["Sn", "2a", 0, 0, 0.2506], ["Br", "2a", 0, 0, 0.006], ["Br", "8c", 0.2449, 0.2449, 0.2503], ["Cl", "2a", 0, 0, 0.4802]], "relaxed_in": "r²SCAN+rVV10", "starting_structure": "a calculated one from the Alexandria database"}, "values": {"sites": {"Cs": {"Vzz_1e21_V_per_m2": 0.79, "asymmetry": 0.03, "isotope": "133Cs", "quadrupole_coupling_size_MHz": 0.065, "highest_NQR_line_MHz": 0.014}, "Sn": {"Vzz_1e21_V_per_m2": 0.25, "asymmetry": 0.0}, "Br1": {"Vzz_1e21_V_per_m2": 36.1, "asymmetry": 0.0, "isotope": "79Br", "quadrupole_coupling_size_MHz": 270, "highest_NQR_line_MHz": 135}, "Br2": {"Vzz_1e21_V_per_m2": 36.3, "asymmetry": 0.01, "isotope": "79Br", "quadrupole_coupling_size_MHz": 271, "highest_NQR_line_MHz": 136}, "Cl": {"Vzz_1e21_V_per_m2": 16.6, "asymmetry": 0.0, "Vzz_axis": "along c (towards a neighbouring Sn)", "isotope": "35Cl", "quadrupole_coupling_size_MHz": 32.8, "highest_NQR_line_MHz": 16.4}}}, "ground_state": {"method": "r²SCAN+rVV10", "program": "dft", "energy_above_hull_meV_per_atom": 2, "magnetic_order": "none"}, "notes_on_the_results": {"notes": ["By Löwdin's projections, Cl's p orbital along the axis of Vzz holds 1.62 electrons, and the two across it 1.90 each on average. These counts move charge from anions to cations, so they compare only between sites with like neighbours, and to about 0.03 electron. In our tests such counts followed large changes of a gradient, but not always those of about 10%."]}, "run_times": {"this_property": ["r²SCAN+rVV10 single point with electric field gradients (9 atoms, 5×5×5 k-mesh): 28 s on 4 vCPUs (Intel Xeon).", "r²SCAN+rVV10 single point (9 atoms, 5×5×5 k-mesh): 36 s on 4 vCPUs (Intel Xeon).", "Together these used 4.3 vCPU-minutes."]}}